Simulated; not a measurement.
{"formula": "NiRh3Pt", "space_group": "C2/m", "property": "relaxed structure and formation energy", "method": {"name": "r²SCAN", "program": "dft", "known_error": "On magnetic metals in our tests, it missed measured formation enthalpies by 0.08 eV per atom and volumes by 2% on average. Its competing phases and elements may have used any of our builds. Put on one zero, their energies agreed within 0.13 meV per atom in nine of ten, but about one magnetic run in fifty ended in another state."}, "notes": ["A learned potential took the relaxation's first steps, and DFT finished it. No distortion of lower symmetry was looked for, except any that an order of spins or orbitals brings, so the crystal may be unstable against one.", "The values with spin–orbit coupling rest on a further run, with no atom moved and the spins started along c. All the others leave it out.", "The hull is built from a list of measured and predicted phases of these elements, in the same method. Most of those were relaxed by a learned potential and then loosely by DFT, which in a few left the potential's cell as it was.", "In our tests the cohesive energies of 22 transition metals missed by 0.4 eV per atom on average, and a compound carries its elements' errors in proportion.", "The states at the Fermi level are averaged over about 0.1 eV.", "A label such as Rh1 counts that element's sites, in the structure's order.", "The formation energy is relative to ferromagnetic fcc Ni, fcc Rh and fcc Pt.", "Our list of phases has no other structure of this formula, so none was compared.", "r²SCAN can give a metal moments that are too large, or that the real one lacks, and can choose the wrong order."], "values": {"formation_energy_eV_per_atom": -0.012, "energy_above_hull_meV_per_atom": 41, "cohesive_energy_eV_per_atom": 5.34, "band_gap_eV": 0.0, "states_at_fermi_level_per_eV_per_atom": 1.32, "unenhanced_sommerfeld_coefficient_mJ_per_K2_per_mol_of_atoms": 3.11, "density_g_per_cm3": 13.79, "volume_Å3_per_atom": 13.54, "magnetic_order": "ferromagnetic", "kind_of_order_is_decided_in_this_method": true, "net_moment_μB_per_formula_unit": 1.97, "formation_energy_with_spin_orbit_eV_per_atom": -0.013, "band_gap_with_spin_orbit_eV": 0.0, "states_at_fermi_level_with_spin_orbit_per_eV_per_atom": 1.35, "dimensions_of_bonding": 3, "is_polar": false, "nearest_neighbours_Å": {"Rh–Rh": 2.58, "Pt–Pt": 2.62, "Ni–Rh": 2.63}, "neighbours": {"Ni": "6 Rh (4 at 2.63, 1 at 2.66 and 1 at 2.68 Å), 2 Ni at 2.63 and 2.76 Å and 4 Pt at 2.67 Å [cuboctahedron]", "Rh1": "8 Rh at 2.66 to 2.73 Å, 1 Ni at 2.66 Å and 3 Pt (2 at 2.69 and 1 at 2.71 Å) [cuboctahedron]", "Rh2": "9 Rh at 2.65 to 2.73 Å, 1 Ni at 2.68 Å and 2 Pt at 2.70 Å [cuboctahedron]", "Rh3": "6 Rh at 2.58 to 2.72 Å, 4 Ni at 2.63 Å and 2 Pt at 2.69 and 2.70 Å [cuboctahedron]", "Pt": "1 Pt at 2.62 Å, 4 Ni at 2.67 Å and 7 Rh (3 at 2.69, 3 at 2.70 and 1 at 2.71 Å) [cuboctahedron]"}, "lowest_mixture_of_other_formulas": [{"formula": "Rh", "share_of_atoms": 0.6}, {"formula": "NiPt", "space_group": "P4/mmm", "share_of_atoms": 0.4, "formation_energy_eV_per_atom": -0.132, "structure_is_from": "the Materials Project"}], "energy_above_that_mixture_meV_per_atom": 41}, "structure": {"cell": {"a": 13.638, "b": 3.758, "c": 5.391, "beta": 101.36}, "sites": [["Ni", "4i", 0, 0, 0.2441], ["Rh", "4i", 0.1991, 0, 0.3461], ["Rh", "4i", 0.2003, 0, 0.8532], ["Rh", "4i", 0.4034, 0, 0.9516], ["Pt", "4i", 0.4021, 0, 0.4507]], "relaxed_in": "r²SCAN", "before_relaxation": {"source": "a calculated one from the Alexandria database", "space_group": "C2/m", "cell": {"a": 13.789, "b": 3.79, "c": 5.445, "beta": 101.32}, "sites": [["Ni", "4i", 0.0002, 0, 0.2453], ["Rh", "4i", 0.1995, 0, 0.3466], ["Rh", "4i", 0.2003, 0, 0.8532], ["Rh", "4i", 0.4037, 0, 0.9516], ["Pt", "4i", 0.4025, 0, 0.4507]]}}, "run_times": {"relaxation_and_ground_state": ["The learned potential PET-OMat, first guess at the structure, which DFT may not use (10 atoms): 7 s on 4 vCPUs (AMD EPYC).", "r²SCAN single point, 2 runs (10 atoms): 19 s (360 k-points, light settings) and 21 s (72 k-points, spin-polarised) on 4 vCPUs (Intel Xeon).", "r²SCAN single point, 30 runs (spin-polarised): from 10 s (10 atoms, 360 k-points, light settings) to 82 s (20 atoms, 192 k-points, light settings) on 16 vCPUs (AMD EPYC), summing to 14 min.", "r²SCAN relaxation, 2 runs (spin-polarised, 4 steps): 21 s (10 atoms, 280 k-points) and 26 s (20 atoms, 140 k-points) on 16 vCPUs.", "r²SCAN single point with band energies (10 atoms, 756 k-points, bands at 432 k-points, spin-polarised): 66 s on 16 vCPUs (Intel Xeon).", "r²SCAN single point with density of states (10 atoms, 162 k-points, 1,296-point k-mesh for the density of states, spin-polarised): 38 s on 16 vCPUs (Intel Xeon).", "r²SCAN+SOC single point with density of states (10 atoms, 162 k-points, 1,296-point k-mesh for the density of states): 89 s on 16 vCPUs (AMD EPYC).", "Together these used 4.9 vCPU-hours."]}}